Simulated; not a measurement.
{"formula": "GaN", "space_group": "P6_3mc", "property": "elastic stiffness", "method": {"name": "r²SCAN, from the stresses under strains of about 1% with the atoms relaxed, at 0 K", "program": "dft", "known_error": "In our tests of r²SCAN on semiconductors and insulators without moments, the bulk modulus was typically 6% from the measured one (167 crystals), and the shear modulus 4%, mostly too high (57)."}, "notes": ["The constants are the independent ones, in Voigt's notation, with x along a and y in the plane of a and b.", "The first three moduli are a polycrystal's, as Hill's means of Reuss's and Voigt's bounds, and they give the sound speeds and the Debye temperature. The hydrostatic bulk modulus is a single crystal's, in the limit of zero pressure. The minimum conductivity is Cahill's estimate of what vibrations alone would carry in the same solid fully disordered, at high temperature, and isn't the crystal's.", "An elastically stable crystal can still have unstable vibrations.", "The remaining notes are on the crystal's structure and ground state.", "The gap in r²SCAN is typically 20 to 30% too narrow, by our tests."], "structure": {"cell": {"a": 3.183, "c": 5.183}, "sites": [["Ga", "2b", "1/3", "2/3", 0], ["N", "2b", "1/3", "2/3", 0.3769]], "relaxed_in": "r²SCAN", "starting_structure": "a calculated one from the Materials Project"}, "values": {"bulk_modulus_GPa": 197, "shear_modulus_GPa": 114, "young_modulus_GPa": 287, "poisson_ratio": 0.26, "elastically_stable": true, "elastic_constants_GPa": {"C11": 363, "C12": 133, "C13": 95.0, "C33": 401, "C44": 98.0}, "density_g_per_cm3": 6.11, "hydrostatic_bulk_modulus_GPa": 197, "bulk_modulus_bounds_GPa": [197, 197], "shear_modulus_bounds_GPa": [113, 116], "universal_anisotropy_index": 0.13, "bulk_over_shear_modulus": 1.72, "young_moduli_along_x_y_z_GPa": [305, 305, 364], "linear_compressibilities_along_x_y_z_per_TPa": [1.69, 1.69, 1.69], "longitudinal_sound_speed_km_per_s": 7.56, "transverse_sound_speed_km_per_s": 4.33, "mean_sound_speed_km_per_s": 4.81, "debye_temperature_K": 636, "minimum_lattice_thermal_conductivity_W_per_m_K": 1.8}, "measured": ["The measured bulk modulus is 210 GPa, from the elastic constants (quoted by Toher et al., arXiv:1611.05714, 2016).", "The measured isotropic shear modulus is 123 GPa, from the elastic constants (quoted by Toher et al., arXiv:1611.05714, 2016).", "The measured isotropic Poisson's ratio is 0.255, from the elastic constants (quoted by Toher et al., arXiv:1611.05714, 2016).", "The measured longitudinal speed of sound is 7.8 km/s, from the single-crystal elastic constants (assessed by Råsander and Moram, arXiv:1804.06924, 2018).", "The measured transverse speed of sound is 4.44 km/s, from the single-crystal elastic constants (assessed by Råsander and Moram, arXiv:1804.06924, 2018).", "The measured Debye temperature is 653 K, from the single-crystal elastic constants (assessed by Råsander and Moram, arXiv:1804.06924, 2018).", "The measured elastic constants are C₁₁ = 390 GPa, C₁₂ = 145 GPa, C₁₃ = 106 GPa, C₃₃ = 398 GPa and C₄₄ = 105 GPa, at room temperature, on a single crystal (quoted by Yousefpour and Bhattacharya, arXiv:2612.09144, 2026).", "The measured elastic constant C₆₆ is 123 ± 10 GPa (quoted by Qin et al., Materials, 2017).", "Crystals usually soften as they warm, so a modulus that is measured at room temperature tends to lie below the true one at 0 K.", "Measured: C11 390 GPa (wurtzite, single crystal, bulk).", "Measured: C11 377 GPa (wurtzite, single crystal, 300 K, ultrasound resonance).", "Measured: C12 145 GPa (single crystal, 300 K).", "Measured: C12 129.2 GPa (wurtzite, single crystal, 303 K, resonant ultrasound spectroscopy with laser-Doppler interferometry).", "Measured: C13 103.7 GPa (wurtzite, 0 K, antenna-transmission acoustic resonance).", "Measured: C13 106 GPa (wurtzite).", "Measured: C33 398 GPa (wurtzite).", "Measured: C33 390 GPa (wurtzite, 298 K).", "Measured: C44 105 GPa (wurtzite).", "Measured: C44 105 GPa (wurtzite, single crystal, bulk).", "Measured: Debye temperature 600 K (wurtzite).", "Measured: Debye temperature 600 K (298 K).", "Measured: Poisson's ratio 0.183 (298 K).", "Measured: Poisson's ratio 0.18 (single crystal, 298 K).", "Measured: Young's modulus 305 GPa (hexagonal, Voigt average of measured single-crystal stiffnesses).", "Measured: Young's modulus 308 GPa (single crystal).", "Measured: bulk modulus 187 GPa (wurtzite, bulk material, high-pressure X-ray diffraction).", "Measured: bulk modulus 210 GPa (isotropic average of measured elastic constants).", "Measured: bulk modulus 203 GPa (wurtzite).", "Measured: density 6.15 g/cm³ (298 K).", "Measured: density 6.1 g/cm³ (hexagonal, 293 K).", "Measured: density 6.1 g/cm³ (298 K).", "Measured: longitudinal speed of sound 8 km/s (wurtzite).", "Measured: longitudinal speed of sound 7.799 km/s (single crystal, average of measured single-crystal elastic constants).", "Measured: mean speed of sound 4.939 km/s (single crystal, average of measured single-crystal elastic constants).", "Measured: shear modulus 123 GPa (isotropic average of measured elastic constants).", "Measured: shear modulus 121 GPa (hexagonal, Voigt average of measured single-crystal stiffnesses).", "Measured: shear modulus 118 GPa.", "Measured: transverse speed of sound 4.444 km/s (single crystal, average of measured single-crystal elastic constants)."], "ground_state": {"method": "r²SCAN", "program": "dft", "energy_above_hull_meV_per_atom": 0, "magnetic_order": "none"}, "run_times": {"this_property": ["r²SCAN relaxation in a fixed cell for the elastic constants, 4 runs (4 atoms, 486 k-points, 3 steps): 8 to 21 s each on 4 vCPUs (Intel Xeon), summing to 57 s."]}}